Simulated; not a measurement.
{"what": "Modifying a surface, as before an etch: NH₂ replaced by Br, on AlN(10-10), with one NH₂ on each top Al and one H on each top N", "coverage": "2 exchanges in the cell, which is 2.2 per nm², or 1/3 for each (1×1) cell of the unreconstructed face", "series": "The coverage changes, through 1, 2, 4 and 6 in the cell.", "method": "Plane-wave PAW DFT in our DFT code, with a smooth cutoff centred on 570 eV, a Γ-centred 2×2 mesh, a dipole correction, and Gaussian smearing of 0.02 eV, extrapolated to zero. Slabs and gases were relaxed in r²SCAN+rVV10. RPBE, rev-vdW-DF2 and HSE06 are single points on the r²SCAN+rVV10 structures and lattice, and of those only rev-vdW-DF2 has dispersion. The cell keeps the untreated lattice, so a modified layer can be strained. Energies have no zero-point, thermal or spin–orbit terms, and none is a barrier. Each slab's energy had a search for lower electronic states, spin-polarised ones included (a lighter one in HSE06). Each gas is the lowest of a few shapes, in each functional's own lowest spin, which needn't be the measured ground state.", "starting_surface": "Al₄₈H₃₆N₆₀, over 92.6 Å². The slab was cut from the bulk crystal, with 4 bilayers and the same ending on its back. That and the lowest 2 bilayers are held. The best arrangements from annealing with the learned potential PET-MAD-S were at most 0.01 eV lower in DFT.", "search": "Basin hopping with short anneals, on the learned potentials PET-MAD-XS and PET-MAD-S (1.6), which have no spin, tried 5,406 structures, with the added atoms on the surface, in its bonds and beneath it. The lowest structures on like materials and with other added elements were also tried here, first on a learned potential. The surface's own atoms could move, but none was added or lost beyond the exchange, which fixes only the net composition. A structure didn't count if a molecule had come off (but for a hydride that hydrogen bonds hold), if two like added atoms had bonded, if one lay among the held atoms, or if it stood over 6 Å above the starting top. DFT calculated 16 of them and relaxed 12, with PET-MAD-S choosing the optimiser's steps. The lowest in this cell needn't be the real surface's form, nor one that it can reach.", "known_errors": "This surface's values haven't been checked against measurements. On elemental metals, r²SCAN+rVV10 overbound 14 measured adatoms by a mean 12% of their bonds (0.41 eV), and RPBE erred by 5%. Against nine measured enthalpies of reactions among main-group gases, the bare electronic energies were off by a mean 2% (0.16 eV) in r²SCAN+rVV10, 8% in RPBE, 5% in rev-vdW-DF2 and 2% in HSE06. Against four of tungsten's fluorides, which also lack spin–orbit coupling, r²SCAN+rVV10 overbound by a mean 7% (0.9 eV). Removal energies haven't been checked against measurements, and aren't etch rates. They can jump by several eV between coverages, with how well the hole heals. Of about 1,600 whose remaining atoms another calculation also reached, a fifth were over 10% lower with the rest in its lowest known form. RPBE's removal energies can be far below the others'. In one test each on Si, TiN and HfO₂, relaxing the slabs in RPBE at its own volume raised them by 1, 5 and 19% (up to 0.65 eV), which closed under a fifth of that difference. A second search, twice as hard and from another seed, ended over 0.05 eV a cell above or below the first in 3 of 78 plain overlayers, and in 33 of 76 rebuilt layers. Those 33 differed by a median 3% of the mean reaction energy (0.04 eV), and four by over 10%. On the same structures and one k-point, VASP differed from our DFT code by a mean 0.7% in both 173 reaction energies (0.01 eV) and 100 removal energies (0.03 eV).", "lowest_structure_in_r²SCAN+rVV10": "The added atoms lie on the surface, and break none of its back bonds.", "reaction_energies_eV (negative is downhill)": [{"reaction": "NH₂(surface) + HBr(g) → Br(surface) + NH₃(g)", "mean_from_the_starting_surface": {"r²SCAN+rVV10": -0.94, "RPBE": -0.83, "rev-vdW-DF2": -0.88, "HSE06": -0.93}, "methods_on_its_sign": "they agree", "mean_from_1_to_2_in_the_cell": {"r²SCAN+rVV10": -0.91, "RPBE": -0.81, "rev-vdW-DF2": -0.85, "HSE06": -0.9}}, {"reaction": "NH₂(surface) + 1/2 Br₂(g) → Br(surface) + 1/2 N₂(g) + H₂(g)", "mean_from_the_starting_surface": {"r²SCAN+rVV10": -0.47, "RPBE": -0.5, "rev-vdW-DF2": -0.48, "HSE06": -0.36}, "methods_on_its_sign": "they agree"}], "the_modified_layer": {"about": "All in r²SCAN+rVV10, as means over each group. For the surface's own atoms, two numbers are the values before and after the modification. Bonds are judged by distance. A back bond joins two of the starting surface's atoms, other than H and terminal groups, and counts as broken once it's 25% longer or another atom has gone into it. ICOHP (more negative for a stronger covalent bond, and not a bond energy) and the bond order ICOBI come from our DFT code's own, still provisional projection, and compare only between bonds of the same elements. Bader's charges are left out where their basins are in doubt. Löwdin's depend on the projection, and show only trends.", "added_atoms": [{"atoms": "2 Br, bonded to 1 Al", "height_over_those_Å": 2.29, "Bader_charge_e": -0.79, "Löwdin_charge_e": -0.28, "Br–Al": {"length_Å": 2.344, "ICOHP_eV": -6.08, "ICOBI": 0.78}}], "lowest_and_highest_added_atom_over_the_starting_top_Å": [-0.25, -0.24], "mean_distance_to_the_nearest_like_added_atom_Å": {"Br": 5.73}, "the_surface's_atoms": [{"atoms": "2 Al, bonded to 1 Br of the added atoms", "rise_Å": -0.05, "Bader_charge_e": [2.51, 2.48], "change_of_Löwdin_charge_e": -0.12, "back_bonds_an_atom": {"before": 3.0, "kept": 3.0}, "kept_back_bonds": {"to": "N", "length_Å": [1.898, 1.874], "ICOHP_eV": [-5.41, -5.55], "ICOBI": [0.58, 0.612]}}], "broken_back_bonds_in_the_cell": 0}, "levels_eV": {"about": "The edges are the highest filled and lowest empty levels on the mesh, from the vacuum over the top face. The whole slab's are often states of its untreated back, so the upper half's take only levels with a third or more of their weight above about the starting slab's middle, and can jump by 1 eV or more as a level crosses that share. They are a thin slab's, which may be surface states, and aren't the bulk's ionisation energy or electron affinity.", "edges": {"r²SCAN+rVV10": {"before": {"whole_slab": [-5.29, -1.14], "upper_half": [-5.29, -1.14]}, "after": {"whole_slab": [-5.96, -2.04], "upper_half": [-5.96, -1.59]}}, "HSE06": {"before": {"whole_slab": [-5.93, -1.02], "upper_half": [-5.93, -1.02]}, "after": {"whole_slab": [-6.61, -1.95], "upper_half": [-6.61, -1.46]}}}, "rise_of_the_vacuum_level_over_the_held_atoms'_potential": {"r²SCAN+rVV10": 0.96, "RPBE": 0.92, "rev-vdW-DF2": 0.91, "HSE06": 0.97}}, "other_structures": {"others_that_r²SCAN+rVV10_relaxed_to_within_0.01_to_0.2_eV_a_cell": 5, "some_with_other_sites_or_bonds (which needn't be the next lowest)": [{"r²SCAN+rVV10_energy_above_this_one_eV_a_cell": 1.09, "added_atoms": "2 Br bonded to 1 Al. Broken bonds of the surface's own: 1. New ones: 1."}]}, "structure": {"about": "Relaxed in r²SCAN+rVV10, in Cartesian Å, and without its 96 deepest atoms.", "cell": [[10.556, 0.0, 0.0], [-4.685, 8.773, 0.0], [0.0, 0.0, 34.0]], "added": ["Br 8.27 1.04 15.80", "Br 3.28 4.10 15.79"], "others": ["H -2.36 7.11 16.03", "H 5.61 5.08 15.98", "H 0.10 8.32 15.92", "H -0.10 1.97 15.85", "H 1.35 2.73 15.75", "H 1.70 8.41 15.72", "H -0.83 6.77 15.57", "H 7.15 5.51 15.52", "N -1.79 6.79 15.26", "N 0.84 8.14 15.26", "N 0.63 2.27 15.21", "N 6.22 5.28 15.20", "H 4.65 7.79 14.41", "H 4.24 1.95 14.40", "H -0.90 4.90 14.38", "H 1.82 6.39 14.36", "H 1.44 0.61 14.34", "H 6.92 3.53 14.33", "Al 0.22 2.90 13.57", "Al 5.72 5.82 13.56", "Al 0.59 8.74 13.55", "Al -2.13 7.30 13.55", "Al 8.01 1.47 13.50", "Al 2.94 4.40 13.49", "N 4.79 7.49 13.44", "N 4.39 1.65 13.43", "N -0.68 4.57 13.43", "N 1.66 0.18 13.42", "N 2.04 6.05 13.41", "N 7.13 3.12 13.41", "N 6.93 0.21 12.63", "N 9.66 1.67 12.62", "N 1.86 3.14 12.62", "N 4.58 4.60 12.62", "N -0.50 7.52 12.60", "N -3.23 6.07 12.59", "Al 0.00 0.01 12.59", "Al 2.72 1.47 12.59", "Al 3.13 7.33 12.59", "Al 5.46 2.94 12.58", "Al 0.37 5.87 12.58", "Al -2.35 4.41 12.58"]}, "beyond_DFT": {"method": "The RPA is exact exchange and the random-phase approximation's correlation on PBEsol's orbitals, in our DFT code, as single points without spin on the r²SCAN+rVV10 structures, and rSE adds renormalised single excitations. The slabs have one shifted k-point, or 2×2 where that needed a large correction, and 10 Å or more of vacuum, and the response a cutoff of 200 eV, with our DFT code's own corrections for the mesh and that cutoff. A 2×2 mesh moved three such energies by at most 2%, and six with large corrections by 1 to 22% (about 0.02 eV at most). 400 eV moved three on Si(100) by about 1%. These values haven't been checked against measurements.", "k_mesh": "1×1", "reaction": "NH₂(surface) + HBr(g) → Br(surface) + NH₃(g)", "mean_from_the_starting_surface_eV": {"RPA": -0.92, "RPA+rSE": -0.92}}, "run_times": ["r²SCAN+rVV10 relaxation of the starting surface in our DFT code, with other functionals' single points (144 atoms): 499 s on 16 vCPUs (AMD EPYC).", "r²SCAN+rVV10 relaxations of a gas in our DFT code, with other functionals' single points, 5 runs (2 to 4 atoms): 29 to 321 s each on 8 vCPUs (AMD EPYC).", "relaxations with the treatment undone, on the learned potential PET-MAD-S (1.6): 670 s on 16 vCPUs (Intel Xeon).", "HSE06 single points in our DFT code, from r²SCAN+rVV10's states (144 atoms): 369 s on 32 vCPUs (Intel Xeon).", "basin hopping on the learned potentials PET-MAD-XS and PET-MAD-S (1.6), 2 runs (140 atoms): 1,496 to 1,736 s each on 16 vCPUs (Intel Xeon).", "r²SCAN+rVV10 relaxations of a coverage's candidates in our DFT code, with other functionals' single points (140 atoms): 1,186 s on 16 vCPUs (AMD EPYC).", "relaxations with a learned potential, and not DFT, 2 runs (140 atoms): 1 s each on one shared H100.", "a look for atoms to remove, on the learned potential PET-MAD-S (1.6): 1 s on 16 vCPUs (AMD EPYC).", "HSE06 single points in our DFT code, from r²SCAN+rVV10's states (140 atoms): 39 s on one H100.", "the RPA on PBEsol's orbitals, in our DFT code, 2 runs (140 to 144 atoms): 41 to 49 s each on one H100.", "the RPA on PBEsol's orbitals, in our DFT code, 2 runs (2 to 4 atoms): 11 to 13 s each on one H200."]}